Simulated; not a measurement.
{"formula": "Ba(NH3)2(BH4)2", "space_group": "Pnc2", "property": "lattice thermal conductivity", "of": {"temperature_K": 600}, "method": {"name": "the phonons' Boltzmann equation by relaxation times, with three-phonon and isotope scattering, and wave-like tunnelling between branches, on forces from r²SCAN+rVV10", "program": "The DFT code and phono3py 4.13, with our own scripts for the force constants", "known_error": "In our tests near 300 K, some in PBEsol, crystals that were too anharmonic for this method or had imaginary modes came out at 0.3 to 4 times the measured value."}, "notes": ["Hydrogen's zero-point motion is large, and its effect on the force constants is left out.", "Wavevectors q are in the reciprocal axes of the conventional cell.", "The remaining notes are on the crystal's structure and ground state.", "The gap in r²SCAN+rVV10 is typically 20 to 30% too narrow, by our tests."], "caution": "Some of these results are doubtful; see the notes after them.", "values": {"conductivity_W_per_m_K": null}, "structure": {"cell": {"a": 6.652, "b": 6.598, "c": 8.256}, "sites": [["Ba", "2a", 0, 0, 0.0142], ["B", "4c", 0.2265, 0.2538, 0.2597], ["N", "4c", 0.3136, 0.6999, 0.0123], ["H", "4c", 0.1187, 0.1458, 0.6699], ["H", "4c", 0.1164, 0.1536, 0.3486], ["H", "4c", 0.2667, 0.5661, 0.964], ["H", "4c", 0.333, 0.1393, 0.1818], ["H", "4c", 0.3293, 0.1305, 0.8404], ["H", "4c", 0.3646, 0.6649, 0.125], ["H", "4c", 0.4387, 0.7596, 0.449]], "relaxed_in": "r²SCAN+rVV10", "starting_structure": "a measured one from the Crystallography Open Database"}, "ground_state": {"method": "r²SCAN+rVV10", "program": "dft", "energy_above_hull_meV_per_atom": 2, "magnetic_order": "none"}, "notes_on_the_results": {"notes": ["The conductivity isn't settled, since the fitted force constants give imaginary phonons, among them a long sound wave of 5i cm⁻¹ at q = (1/12, 0, 0) (in the Brillouin zone of Pnc2), moving the atoms mostly along c, with 64% of its kinetic energy on Ba, 16% on N and 11% on B, which may be the fit's error or a real instability.", "With the imaginary modes simply left out, phono3py gives 3.0 W/(m K) at 600 K, as a mean over directions, with principal values from 2.3 to 4.4. That is by relaxation times and tunnelling, and without four-phonon scattering. It may be far off, and counts as no value. In our test in DFT, five real crystals with modes of up to 110i cm⁻¹ came out at 0.3 to 1.9 times their measured conductivities.", "Its harmonic spectrum, by frozen waves, leaves it unsettled whether any mode is imaginary. The lowest came out at 15i cm⁻¹ at Γ.", "The remaining notes are on the crystal's structure and ground state.", "Its volume ends 9% smaller than in the measured structure from which it began. The calculation leaves out thermal and zero-point expansion."]}, "run_times": {"this_property": ["Drawing of randomly displaced supercells: 7 s on 4 vCPUs (AMD EPYC).", "r²SCAN+rVV10 single point, 74 runs: from 5 s (114 atoms, 4 k-points) to 24 s (190 atoms, 2×2×2 k-mesh) on 16 vCPUs, summing to 13 min.", "r²SCAN DFPT permittivity and Born charges with their ground state (38 atoms, 36 k-points, further k-points of its own for the field's response): 16 s on 16 vCPUs (AMD EPYC).", "phono3py, harmonic phonons, after a fit of force constants to given forces (38 atoms, 125 q-points): 6.6 min on 16 vCPUs (Intel Xeon).", "phono3py, phonon Boltzmann transport by relaxation times with three-phonon scattering, after a fit of force constants to given forces (38 atoms, 125 q-points): 12 min on 16 vCPUs (AMD EPYC).", "Together these used 8.6 vCPU-hours."]}}